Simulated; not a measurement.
{"formula": "BeTe", "space_group": "F-43m", "property": "relaxed structure and ground state", "method": {"name": "AM05", "program": "VASP 6.6.1", "in_general": "The crystal is relaxed with density functional theory in VASP, a plane-wave PAW code, using AM05, a GGA functional, with spin. DFT starts from a learned potential's guess (PET-MAD or PET-OMat) where that lies near the starting structure, and from the starting structure too where the guess goes far. A few collinear magnetic orders are tried wherever a moment survives, and the relaxation keeps the starting symmetry unless such an order lowers it. All this is at 0 K, for perfectly ordered crystals, without zero-point energy, spin–orbit coupling, a Hubbard U or long-range dispersion forces. VASP gives the energies, forces and stresses, and our own optimiser moves the atoms and the cell, with the stress corrected for the finite cutoff.", "caveats": ["Spin–orbit coupling, which is left out, may narrow this gap. In our tests on 257 tellurides, pooled over methods from PBE and r²SCAN to hybrids and G₀W₀, it took 0.2 eV off the gap in the median, and up to 0.6."]}, "structure": {"cell": {"a": 5.623}, "sites": [["Be", "4a", 0, 0, 0], ["Te", "4c", 0.25, 0.25, 0.25]], "relaxed_in": "AM05", "starting_structure": "a calculated one from the Materials Project", "before_relaxation": {"space_group": "F-43m", "cell": {"a": 5.663}, "sites": [["Be", "4a", 0, 0, 0], ["Te", "4c", 0.25, 0.25, 0.25]]}}, "values": {"volume_Å3_per_atom": 22.22, "density_g_per_cm3": 5.1, "formation_energy_eV_per_atom": -0.32, "band_gap_eV": 1.92, "least_direct_gap_eV": 3.59, "magnetic_order": "none"}, "notes_on_the_results": {"notes": ["Relaxed BeTe: space group F-43m, 2 atoms in the primitive cell, 22.22 Å³ per atom, 5.10 g/cm³", "Neighbours: Be has 4 Te at 2.43 Å [BeTe₄ tetrahedron]. Te has 4 Be at 2.43 Å. The shortest Be–Be distance is 3.98 Å.", "Formation energy: −0.320 eV per atom, from hcp Be (space group P6_3/mmc) and trigonal Te (space group P3_121).", "Magnetism: no moments survive from a start with parallel spins.", "Band gap (AM05): 1.92 eV, indirect, from Γ to X. The least direct gap is 3.59 eV, at Γ. Spin–orbit coupling, which is left out, may narrow this gap. In our tests on 257 tellurides, pooled over methods from PBE and r²SCAN to hybrids and G₀W₀, it took 0.2 eV off the gap in the median, and up to 0.6."]}, "run_times": {"this_calculation": ["VASP, AM05 single point, 2 runs (2 atoms): 8 s (5×5×5 k-mesh, spin-polarised, light settings) and 8 s (432 k-points) on 16 vCPUs (Intel Xeon).", "The learned potential PET-OMat, finite-difference Hessian to precondition DFT's relaxation (2 atoms): 8 s on 4 vCPUs (AMD EPYC).", "VASP, AM05 relaxation (2 atoms, 5×5×5 k-mesh, 2 steps): 8 s on 16 vCPUs (AMD EPYC).", "VASP, AM05 single point with band energies (2 atoms, 6×6×6 k-mesh, bands at 79 k-points): 10 s on 16 vCPUs (AMD EPYC).", "Together these used 9.6 vCPU-minutes."]}}